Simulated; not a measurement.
{"formula": "TiTa4Nb5", "space_group": "P4/mmm", "property": "magnetic moments under pressure", "method": {"name": "r²SCAN, from cells of slightly less and more volume with the shape and atoms relaxed, at 0 K", "program": "dft", "known_error": "In our tests of r²SCAN on three strongly magnetic metals, the net moment's fall with pressure was within 12% of the measured one in two of them, but three times too small in YFe₂, and in 29 crystals whose d ln m/d ln V was 1 or more, another meta-GGA found no magnetic order in half, and typically differed by a factor of two in the rest."}, "notes": ["The values leave out spin–orbit coupling.", "The remaining notes are on the crystal's structure and ground state.", "r²SCAN can give a metal moments that are too large, or that the real one lacks, and can choose the wrong order."], "values": {"log_moment_slope_with_log_volume": 5.2, "hydrostatic_bulk_modulus_GPa": 173}, "structure": {"cell": {"a": 3.309, "c": 16.41}, "sites": [["Ti", "1a", 0, 0, 0], ["Ta", "2g", 0, 0, 0.1988], ["Ta", "2g", 0, 0, 0.4001], ["Nb", "1d", 0.5, 0.5, 0.5], ["Nb", "2h", 0.5, 0.5, 0.1005], ["Nb", "2h", 0.5, 0.5, 0.2987]], "relaxed_in": "r²SCAN", "starting_structure": "a calculated one from the Alexandria database"}, "ground_state": {"method": "r²SCAN", "program": "dft", "energy_above_hull_meV_per_atom": 28, "magnetic_order": "antiferromagnetic"}, "notes_on_the_results": {"notes": ["With 2% less and more volume (steps of 0.02 in ln V), and the shape and atoms relaxed, in the same magnetic order, the pressure changes by +3.59 and −3.32 GPa, which is a bulk modulus of 173 GPa. Each 1% of volume changes a by 0.32% and c by 0.35%.", "The integral of the spin density's size, which is 0.18 μB per atom, changes by −10.92% when squeezed and by +9.86% when stretched, so d ln m/d ln V is 5.20."]}, "run_times": {"this_property": ["r²SCAN relaxation in a fixed cell, 7 runs (20 atoms, 256 k-points, spin-polarised): from 40 s (1 step) to 62 s (3 steps) on 16 vCPUs (AMD EPYC), summing to 5.9 min."]}}